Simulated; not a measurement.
{"formula": "Mg3TcH7", "space_group": "P6_3/mmc", "property": "spin–orbit splittings at the band edges", "method": {"name": "r²SCAN with spin–orbit coupling", "program": "dft", "known_error": "In our tests on 11 semiconductors with no atom heavier than tellurium, r²SCAN's split-off energies were typically 5% under the measured ones (in Carrier and Wei, arXiv:cond-mat/0403409), while its gaps are usually too narrow, and its spin splittings have had only one test against measurement (Sakano et al., arXiv:1205.3005)."}, "notes": ["The bands, and so the gap, were made self-consistent with spin–orbit coupling, with no atom moved.", "The crystal has an inversion, which with time reversal keeps every level twofold, so no band's spins are split.", "Coordinates of k are in the reciprocal axes of the conventional cell.", "The remaining notes are on the crystal's structure and ground state.", "The gap in r²SCAN is typically 20 to 30% too narrow, by our tests."], "structure": {"cell": {"a": 4.806, "c": 10.461}, "sites": [["Mg", "2b", 0, 0, 0.25], ["Mg", "4f", "1/3", "2/3", 0.0679], ["Tc", "2a", 0, 0, 0], ["H", "2c", "1/3", "2/3", 0.25], ["H", "12k", 0.1685, 0.337, 0.5984]], "relaxed_in": "r²SCAN", "starting_structure": "a calculated one from the Materials Project"}, "values": {"r²SCAN_gap_without_the_coupling_eV": 2.99, "r²SCAN_gap_with_the_coupling_eV": 2.97, "valence_top_at": "M", "conduction_bottom_at": "near k = (0.42, 0, 0)", "valence_spin_splitting_meV": 0, "valence_spin_splitting_coefficient_α_eV_Å": 0, "conduction_spin_splitting_meV": 0, "conduction_spin_splitting_coefficient_α_eV_Å": 0}, "ground_state": {"method": "r²SCAN", "program": "dft", "energy_above_hull_meV_per_atom": 0, "magnetic_order": "none"}, "notes_on_the_results": {"notes": ["Without the coupling, the valence edge at M has three levels within 114 meV. With it, the second pair of levels there lies 38 meV lower than the first, and the third 147 meV lower. The closest fit to one threefold level has a split-off energy of 85 meV. That doesn't count as a value, since without the coupling another level lies only 99 meV beyond them, and may be among those pairs.", "Without the coupling, the conduction edge isn't a threefold level that lies clear of the other bands, so it gets no split-off energy."]}, "run_times": {"this_property": ["r²SCAN+SOC single point with band energies (22 atoms, 75 k-points, with a search for the band edges over many further k-points): 6 s on 16 vCPUs (AMD EPYC)."]}}